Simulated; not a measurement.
{"property": "formation energy and charge levels of a defect in a 2D semiconductor or insulator", "host": "monolayer WS₂ (2H) under 2% biaxial compression", "formula": "WS2", "defect": "an adatom of Ti", "symbol": "Ti_ad", "series": ["Adatoms on monolayer WS₂ under 2% biaxial compression, with what is put in changing", "Ti_ad in monolayer WS₂, with the biaxial strain changing"], "method": "Plane-wave PAW DFT in our DFT code, on a free-standing monolayer that repeats only in its plane, with no symmetry and no vibrations. r²SCAN+rVV10 made 111 rough relaxations in a cell of 48 sites at one k-point, from different sites, remade bonds, random moves and net spins, and from the lowest neutral shapes among 120 relaxations in the learned potential PET-MAD and in another. r²SCAN+rVV10 relaxed the lowest few at each charge in the main cell of 108 sites at Γ, and HSE06, which has no dispersion here, relaxed the lowest few of those, and each charge's shape at the next. r²SCAN+rVV10 also tried HSE06's lowest. rev-vdW-DF2 relaxed only r²SCAN+rVV10's lowest, or failing that HSE06's. Each of these three functionals has its own lattice, which is strained and held. Forces were brought under 0.025 eV/Å. The charges from −2 to +2 were tried. The screened hybrid is a single point on HSE06's structure. It is r²SCAN with a share of exact exchange that follows the sheet's calculated screening, from 7% at short range to 100% at long range. Spin–orbit coupling is only in the values that name it, which are single points with any moment along the normal. Each listed charge's lowest state in the main cell was tested by our DFT code's search for lower electronic states. A charged cell is corrected to a lone defect by our own form of the dielectric-slab correction (after Komsa and others, Phys. Rev. X 4, 031044), with r²SCAN+rVV10's static polarisabilities and the far atoms' potentials.", "lab_check_and_known_error": "This kind missed its lab check for levels, sites and ionisation energies, and passed it for the type of doping. The levels were measured by tunnelling in Mo and W dichalcogenides on substrates, while these sheets are free, and are themselves uncertain by 0.1 to 0.35 eV. With spin–orbit shifts added, HSE06's one-electron levels missed 21 measured depths by 0.30 eV on average (14% of the gap, against a mark of 10%), mostly by being shallower, and ordered 87% of clearly different pairs rightly. Its charge transition levels missed 12 by 0.29 eV (15%), the screened hybrid's by 0.27 (14%), and both ordered only 55% rightly. HSE06 had the measured type of doping in 24 of 26 cases, and the site, shape or spin in 10 of 14, some of them measured on thicker crystals, and two hosts' ionisation energies missed by 3% on average. Before doubtful measurements were set aside those were 25 of 29, 10 of 15 and, for three hosts, 6%. No formation energy was checked against a measurement. In r²SCAN+rVV10, and mostly in Mo and W dichalcogenides, a cell about twice as large moved formation energies and levels by 0.02 eV on average (under 1% of the mean energy or gap), though a shallow carrier's can move by 0.2. In that functional VASP repeated 49 formation energies to 0.02 eV on average (0.7% of their mean size), and 99 levels to under 0.01 eV (0.3% of the gap). In 59 cases from across this kind, a search with three times the starts found an HSE06 state that was over 0.1 eV lower (4% of a typical gap) at 10 of 195 charges, by up to 0.85 eV, though at none in a Mo or W dichalcogenide.", "definitions": "A defect counts as named while its guests stay near their sites and no other atom leaves its own by most of a bond. Other defects of the same atoms, such as swaps, weren't searched in full. Charge transition levels are thermodynamic, between the lowest shapes and spins found at each charge, and include the weakly screened energy of charging a sheet in vacuum. Of the band gaps, only the screened hybrid's and G₀W₀'s have that energy too, so a level just beyond another method's edge (a negative depth) can be inside a free sheet's gap. The screened hybrid's depths can be a few tenths of an eV too large, as its gap is mostly wider than G₀W₀'s and lacks spin–orbit coupling. A substrate or a dielectric would narrow the gap, and make donors and acceptors shallower. A carrier spreads over the cell if its mean weight on the outer half of the atoms is over 60% of that on all. A charge that is only such a carrier isn't counted, and a method that doesn't hold a charge has no value for its levels. A defect that is positive at mid-gap acts as a donor, and one that is negative as an acceptor, while a neutral one may still be a deep trap. There two charges are given where a level lies within 0.1 eV, and a neutral defect's spread carrier counts as given up. The screening length is 2π times the in-plane polarisability. One-electron levels are Kohn–Sham eigenvalues above that method's valence band, aligned by the far atoms with no charge correction. They're among the ten bands on either side of the last filled one, less those that spread over the cell. Without spin or spin–orbit coupling each holds two electrons. HSE06's solid reservoirs have r²SCAN+rVV10's cells, which are scaled to its own minimum unless they hold layers, chains or molecules. In a limit that is rich in one of the host's elements, the monolayer sets the other's, and no further compound is considered. A method in which the monolayer is unstable against its elements has no such limits. Heights count from the bent sheet, and nearest atoms are in Å from the defect's middle, with z along the normal. Moments are Hirshfeld's. A small v is a vacancy.", "notes": ["In HSE06 and r²SCAN+rVV10 neutral Ti_ad is metastable, since the same atoms are lower as another defect, which is described at the end. No barrier between them was calculated, and no other neutral value is of that form.", "At the charge -2, HSE06 didn't hold a further electron at the defect."], "host_values": {"lattice_constants_Å": {"HSE06": [3.096], "r²SCAN+rVV10": [3.107], "rev-vdW-DF2": [3.11]}, "bonds_in_HSE06_Å": {"W–S": [2.39]}, "band_gap_eV": {"HSE06": 2.55, "screened hybrid": 3.12, "r²SCAN+rVV10": 2.11, "rev-vdW-DF2": 1.87, "r²SCAN+rVV10 with spin–orbit coupling": 1.76}, "valence_band_from_the_vacuum_eV": {"HSE06": -6.03, "screened hybrid": -6.36, "r²SCAN+rVV10": -5.87, "rev-vdW-DF2": -5.84, "r²SCAN+rVV10 with spin–orbit coupling": -5.65}, "static_screening_length_in_r²SCAN+rVV10_Å": 36.9, "formation_energy_eV_per_formula_unit": {"HSE06": -2.7, "r²SCAN+rVV10": -2.5, "rev-vdW-DF2": -2.45}}, "formation_energy_when_neutral_eV": {"caution": "Some of these results are doubtful; see the notes after them.", "from hcp Ti": {"HSE06": 2.9, "r²SCAN+rVV10": 3.03, "rev-vdW-DF2": 3.22}, "notes_on_the_results": {"caution": ["At the charge 0 the same atoms were 0.8 eV lower as another defect, in HSE06, which isn't counted."]}}, "energy_released_as_the_free_neutral_atom_joins_the_sheet_eV": {"HSE06": 1.19, "r²SCAN+rVV10": 1.84, "rev-vdW-DF2": 2.19}, "charge_with_the_Fermi_level_at_mid_gap": {"HSE06": "+1", "screened hybrid": "+1", "r²SCAN+rVV10": "+1", "rev-vdW-DF2": "+1 or 0"}, "charges_stable_within_the_gap": {"HSE06": [2, 1, 0], "screened hybrid": [2, 1, 0, -1]}, "charge_transition_levels": [{"transition": "(+2/+1)", "from_the_vacuum_eV": {"HSE06": -5.86, "screened hybrid": -5.96, "r²SCAN+rVV10": -5.99, "rev-vdW-DF2": -6.09, "r²SCAN+rVV10 with spin–orbit coupling": -5.98}, "above_the_valence_band_eV": {"HSE06": 0.17, "screened hybrid": 0.4, "r²SCAN+rVV10": -0.12, "rev-vdW-DF2": -0.25, "r²SCAN+rVV10 with spin–orbit coupling": -0.33}, "below_the_conduction_band_eV": {"HSE06": 2.38, "screened hybrid": 2.72, "r²SCAN+rVV10": 2.23, "rev-vdW-DF2": 2.12, "r²SCAN+rVV10 with spin–orbit coupling": 2.09}}, {"transition": "(+1/0)", "caution": "Some of these results are doubtful; see the notes after them.", "from_the_vacuum_eV": {"HSE06": -4.38, "screened hybrid": -4.51, "r²SCAN+rVV10": -4.62, "rev-vdW-DF2": -4.92, "r²SCAN+rVV10 with spin–orbit coupling": -4.64}, "above_the_valence_band_eV": {"HSE06": 1.65, "screened hybrid": 1.84, "r²SCAN+rVV10": 1.24, "rev-vdW-DF2": 0.92, "r²SCAN+rVV10 with spin–orbit coupling": 1.01}, "below_the_conduction_band_eV": {"HSE06": 0.9, "screened hybrid": 1.28, "r²SCAN+rVV10": 0.86, "rev-vdW-DF2": 0.95, "r²SCAN+rVV10 with spin–orbit coupling": 0.75}, "notes_on_the_results": {"caution": ["At the charge 0 the same atoms were 0.8 eV lower as another defect, in HSE06, which isn't counted."]}}, {"transition": "(0/-1)", "caution": "Some of these results are doubtful; see the notes after them.", "from_the_vacuum_eV": {"HSE06": -3.35, "screened hybrid": -3.49, "r²SCAN+rVV10": -3.63, "rev-vdW-DF2": -3.91, "r²SCAN+rVV10 with spin–orbit coupling": -3.65}, "above_the_valence_band_eV": {"HSE06": 2.68, "screened hybrid": 2.87, "r²SCAN+rVV10": 2.23, "rev-vdW-DF2": 1.94, "r²SCAN+rVV10 with spin–orbit coupling": 2.0}, "below_the_conduction_band_eV": {"HSE06": -0.13, "screened hybrid": 0.26, "r²SCAN+rVV10": -0.13, "rev-vdW-DF2": -0.06, "r²SCAN+rVV10 with spin–orbit coupling": -0.24}, "notes_on_the_results": {"caution": ["At the charge 0 the same atoms were 0.8 eV lower as another defect, in HSE06, which isn't counted."]}}], "agreement_of_the_methods": "HSE06, r²SCAN+rVV10 and rev-vdW-DF2 agree on the sign of the formation energy from the elements, and span 0.32 eV, or 10% of the largest. HSE06, screened hybrid, r²SCAN+rVV10 and rev-vdW-DF2 agree on its charge at mid-gap, though a level lies close to there. From the vacuum, the 4 functionals' (+2/+1) levels span 0.23 eV, or 9% of HSE06's gap. From the vacuum, the 4 functionals' (+1/0) levels span 0.54 eV, or 21% of HSE06's gap. From the vacuum, the 4 functionals' (0/-1) levels span 0.56 eV, or 22% of HSE06's gap.", "states": [{"charge": 2, "method": "HSE06", "net_spin_μB": 2, "structure": "One Ti lies 1.58 Å beyond the sheet's outer plane of atoms, in line with a site of W along the normal, with 3 S at 2.42 Å and 1 W at 3.14 Å.", "largest_moments_μB": ["Ti 1.82"], "Bader_charges_e": ["Ti +1.44"], "one_electron_levels_in_the_gap_eV": {"HSE06": ["1.59: up, empty, 45% on Ti, 33% on S, 22% on W", "1.76 (×2): up, empty, 49% on Ti, 27% on S, 24% on W", "2.04: up, empty, 78% on Ti, 12% on S, 10% on W", "1.97: down, empty, 41% on S, 36% on W, 23% on Ti", "2.07 (×2): down, empty, 39% on S, 36% on W, 25% on Ti", "2.19 (×2): down, empty, 41% on W, 40% on S, 20% on Ti", "2.55: down, empty, 71% on W, 21% on S, 8% on Ti"], "r²SCAN+rVV10 with spin–orbit coupling": ["0.72: empty", "0.90: empty", "0.96: empty", "1.23: empty", "1.32 (×2): empty", "1.38: empty", "1.44: empty", "1.53: empty"]}, "charge_correction_eV": 3.83, "nearest_atoms": ["Ti 0.00 0.00 3.20", "S 0.00 1.84 1.62", "S 1.59 -0.92 1.62", "S -1.59 -0.92 1.62", "W 0.00 0.00 0.05"]}, {"charge": 1, "method": "HSE06", "net_spin_μB": 3, "structure": "One Ti lies 1.72 Å beyond the sheet's outer plane of atoms, in line with a site of W along the normal, with 3 S at 2.49 Å and 1 W at 3.30 Å.", "largest_moments_μB": ["Ti 2.44", "S 0.09", "S 0.09", "S 0.09"], "Bader_charges_e": ["Ti +1.07"], "one_electron_levels_in_the_gap_eV": {"HSE06": ["0.78 (×2): up, filled, 75% on Ti, 15% on S, 10% on W", "0.95: up, filled, 78% on Ti, 13% on S, 8% on W", "2.19: up, empty, 35% on S, 33% on W, 32% on Ti", "2.42 (×2): up, empty, 50% on S, 46% on W", "2.37: down, empty, 48% on S, 45% on W, 7% on Ti"], "r²SCAN+rVV10 with spin–orbit coupling": ["0.42 (×2): filled", "0.94: filled", "1.53: empty", "1.62 (×3): empty", "1.70: empty"]}, "charge_correction_eV": 1.04, "nearest_atoms": ["Ti 0.00 0.00 3.31", "S 0.00 1.81 1.60", "S 1.57 -0.91 1.60", "S -1.57 -0.91 1.60", "W 0.00 0.00 0.01"]}, {"charge": 0, "method": "HSE06", "net_spin_μB": 4, "structure": "One Ti lies 1.79 Å beyond the sheet's outer plane of atoms, in line with a site of W along the normal, with 3 S at 2.52 Å and 1 W at 3.37 Å.", "largest_moments_μB": ["Ti 2.73", "W 0.12", "S 0.11", "S 0.11", "S 0.11", "W 0.07", "W 0.07"], "Bader_charges_e": ["Ti +0.83"], "one_electron_levels_in_the_gap_eV": {"HSE06": ["1.22 (×3): up, filled, 76% on Ti, 14% on S, 10% on W", "1.97: up, filled, 36% on S, 32% on Ti, 32% on W"], "r²SCAN+rVV10 with spin–orbit coupling": ["0.58: filled", "0.72: filled", "1.21: filled", "1.35: filled", "1.64: empty"]}, "nearest_atoms": ["Ti 0.00 0.00 3.38", "S 0.00 1.80 1.62", "S -1.55 -0.90 1.62", "S 1.56 -0.90 1.62", "W 0.00 0.00 0.01"], "next_states_found": [{"higher_by_eV": {"HSE06": 0.03}, "net_spin_μB": 4, "structure": "One Ti lies 1.58 Å beyond the sheet's outer plane of atoms, in line with a site of W along the normal, with 3 S at 2.37, 2.41 and 2.43 Å and 1 W at 3.12 Å."}, {"higher_by_eV": {"HSE06": 0.25}, "net_spin_μB": 2, "structure": "One Ti lies 1.59 Å beyond the sheet's outer plane of atoms, in line with a site of W along the normal, with 3 S at 2.42 Å and 1 W at 3.11 Å."}]}, {"charge": -1, "method": "HSE06", "net_spin_μB": 5, "structure": "One Ti lies 1.50 Å beyond the sheet's outer plane of atoms, in line with a site of W along the normal, with 3 S at 2.35 Å and 1 W at 3.06 Å.", "largest_moments_μB": ["Ti 2.43", "W 0.47", "S 0.19", "S 0.19", "S 0.19", "W 0.12", "W 0.12"], "Bader_charges_e": ["Ti +0.94"], "one_electron_levels_in_the_gap_eV": {"HSE06": ["0.96 (×2): up, filled, 67% on Ti, 18% on S, 15% on W", "1.94 (×3): up, filled, 38% on S, 34% on W, 29% on Ti"], "r²SCAN+rVV10 with spin–orbit coupling": ["0.98: filled", "1.02: filled", "1.40: filled", "1.43: filled", "1.50: filled"]}, "charge_correction_eV": 0.76, "nearest_atoms": ["Ti 0.00 0.00 3.12", "S 0.00 1.86 1.70", "S 1.61 -0.93 1.70", "S -1.61 -0.93 1.70", "W 0.00 0.00 0.06"]}], "lowest_neutral_shapes_of_the_search": [{"method": "r²SCAN+rVV10, roughly, in the small cell", "above_the_lowest_eV": 0.0, "net_spin_μB": 4, "structure": "One Ti lies 1.58 Å beyond the sheet's outer plane of atoms, in line with a site of W along the normal, with 3 S at 2.38 and 2.42 (×2) Å and 1 W at 3.13 Å."}, {"method": "r²SCAN+rVV10, roughly, in the small cell", "above_the_lowest_eV": 0.33, "net_spin_μB": 4, "structure": "One Ti lies 1.94 Å beyond the sheet's outer plane of atoms, in a hollow, with 3 S at 2.57, 2.61 and 2.66 Å."}, {"method": "r²SCAN+rVV10, roughly, in the small cell", "above_the_lowest_eV": 0.54, "net_spin_μB": 2, "structure": "One Ti lies 1.12 Å beyond the sheet's outer plane of atoms, in a hollow, with 3 S at 2.23 (×2) and 2.24 Å and 3 W at 3.18, 3.21 and 3.23 Å."}], "the_same_neutral_atoms_as_another_defect": {"lower_by_eV": {"HSE06": 0.85, "r²SCAN+rVV10": 1.0}, "method": "HSE06", "net_spin_μB": 0, "structure": "One S lies 2.23 Å outwards and 0.54 Å sideways from a site of S, with 1 Ti at 2.08 Å. From it, that site's other neighbours are 3 W at 3.97 and 4.41 (×2) Å. One Ti lies 0.61 Å outwards and 0.77 Å sideways from a site of S, with 3 S at 2.08 and 2.49 (×2) Å and 4 W at 2.75 (×2), 3.28 and 3.54 Å."}, "run_times": ["r²SCAN+rVV10 single point in our DFT code (48 atoms): 15 s on 4 vCPUs (AMD EPYC).", "r²SCAN+rVV10 rough relaxations of the search, up to eight in turn, in our DFT code, 18 runs (49 atoms): 99 to 7,607 s each on 4 vCPUs (AMD EPYC, AMD EPYC 9755, Intel Xeon).", "relaxations with a learned potential, and not DFT (49 atoms): 7 s on one shared H100.", "relaxations with the learned potential PET-MAD, and not DFT (49 atoms): 170 s on 16 vCPUs (AMD EPYC).", "r²SCAN+rVV10 single point in our DFT code, 6 runs (108 to 109 atoms): 39 to 299 s each on 16 vCPUs (AMD EPYC, Intel Xeon).", "r²SCAN+rVV10 relaxation in our DFT code, 16 runs (109 atoms): 109 to 1,728 s each on 16 vCPUs (AMD EPYC, Intel Xeon).", "HSE06 single point in our DFT code (108 atoms): 9 s on one H200.", "HSE06 relaxation in our DFT code, 11 runs (109 atoms): 12 to 41 s each on one H100.", "r²SCAN+rVV10 search for a lower electronic state in our DFT code, 5 runs (109 atoms): 151 to 433 s each on 16 vCPUs (AMD EPYC, Intel Xeon).", "HSE06 search for a lower electronic state in our DFT code, 6 runs (109 atoms): 29 to 53 s each on one H100.", "screened hybrid single point in our DFT code (108 atoms): 482 s on 16 vCPUs (AMD EPYC).", "screened hybrid single point with a search for a lower electronic state in our DFT code, 4 runs (109 atoms): 80 to 100 s each on one H100.", "rev-vdW-DF2 single point in our DFT code (108 atoms): 51 s on 16 vCPUs (AMD EPYC 9755).", "rev-vdW-DF2 relaxation with a search for a lower electronic state in our DFT code, 4 runs (109 atoms): 99 to 228 s each on 16 vCPUs (AMD EPYC, Intel Xeon).", "r²SCAN+rVV10 spin–orbit single point in our DFT code (108 atoms): 10 s on one H100.", "r²SCAN+rVV10 spin–orbit single point with a search for a lower electronic state in our DFT code, 4 runs (109 atoms): 23 to 45 s each on one H100."]}